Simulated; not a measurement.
{"formula": "K2Mg(NH2)4", "space_group": "P2_1/c", "property": "orbital make-up of the electronic states", "method": {"name": "r²SCAN, with Löwdin's projections of the states", "program": "our DFT code", "known_error": "In our tests on 61 crystals, our DFT code and VASP agreed within 0.05 eV on a centre and 1 point on a share nine times in ten, but another choice of orbitals often changes a share by 10 to 60% of itself, and typically moves a centre by 0.1 eV, or by 0.3 for an early metal's d and 0.7 for a metal's p."}, "notes": ["Our DFT code projects the states on free atoms' orbitals, made orthogonal by Löwdin's method, and our own script averages over energy, so counts and shares are approximate.", "A shell's centre is the mean energy of the middle 80% of its filled states, over all its element's atoms, and its marks are the means around their 10% and 90% points. Its count includes its share of the bonds, so a formally empty shell has one too.", "What a shell has below the lowest energy that is counted, as in the 2s bands of N, O and F, is left out, so its count can be short.", "Energies are from the valence-band top, and states are counted down to −12 eV, or −17 for K 3p. A shell may have gaps between its marks, so its centre is a mean and needn't be a level. Weight in a distant band can pull a mark far out, and the centre too.", "The shares of the highest filled and the lowest empty state are means over any states that are degenerate with them. Those within 0.3 eV can differ, since a flatter band nearby can outweigh that state.", "The remaining notes are on the crystal's structure and ground state.", "The gap in r²SCAN is typically 20 to 30% too narrow, by our tests."], "caution": "Some of these results are doubtful; see the notes after them.", "values": {"filled_shells": {"K 3p": {"electrons_per_atom": 6.0, "centre_eV": -12.81, "lower_mark_eV": -13.0, "upper_mark_eV": -12.6}, "N 2p": {"electrons_per_atom": 4.6, "centre_eV": -2.67, "lower_mark_eV": -6.1, "upper_mark_eV": -0.3}, "H 1s": {"electrons_per_atom": 0.4, "centre_eV": -5.67, "lower_mark_eV": -6.4, "upper_mark_eV": -3.2}}, "shares_within_0.3_eV_of_the_valence_band_top_percent": {"N 2p": 95, "the rest": 4}, "shares_within_0.3_eV_of_the_conduction_band_bottom_percent": {"H 1s": 14, "N 2p": 5, "the rest": 81}, "shares_of_the_highest_filled_state_percent": {"N 2p": 96, "the rest": 4}, "shares_of_the_lowest_empty_state_percent": {"H 1s": 13, "N 2p": 2, "the rest": 84}}, "structure": {"cell": {"a": 7.34, "b": 6.941, "c": 13.411, "beta": 104.22}, "sites": [["K", "4e", 0.0867, 0.1328, 0.3935], ["K", "4e", 0.4116, 0.6531, 0.1035], ["Mg", "4e", 0.2052, 0.2048, 0.1528], ["N", "4e", 0.0666, 0.7264, 0.4418], ["N", "4e", 0.2704, 0.5385, 0.7422], ["N", "4e", 0.2323, 0.0553, 0.7464], ["N", "4e", 0.3865, 0.2437, 0.0555], ["H", "4e", 0.1029, 0.6082, 0.4877], ["H", "4e", 0.192, 0.657, 0.7476], ["H", "4e", 0.1637, 0.7248, 0.3988], ["H", "4e", 0.134, 0.0196, 0.7853], ["H", "4e", 0.402, 0.5945, 0.7541], ["H", "4e", 0.3841, 0.119, 0.0145], ["H", "4e", 0.3527, 0.005, 0.7943], ["H", "4e", 0.4774, 0.75, 0.4022]], "relaxed_in": "r²SCAN", "starting_structure": "a calculated one from the Materials Project"}, "ground_state": {"method": "r²SCAN", "program": "our DFT code", "energy_above_hull_meV_per_atom": 0, "magnetic_order": "none"}, "notes_on_the_results": {"notes": ["The highest energy at which K 3p holds most of the states is −12.59 eV, and the next band begins 5.95 eV above that.", "The rest of the states lies in shells that aren't named, such as most elements' outer s, or in no orbital, as between the atoms. At the conduction-band bottom it is so large that the named shells are a poor description. Most metals' empty p shells aren't projected on, so their neighbours' counts and shares take in part of that weight."]}, "run_times": {"this_property": ["Our DFT code, r²SCAN single point with density of states (60 atoms, 48 k-points, 320-point k-mesh for the density of states): 92 s on 16 vCPUs (AMD EPYC)."]}}